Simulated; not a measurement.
{"material": "amorphous Ge₄₈Si₁₂Se₄₀", "family": "infrared chalcogenide glasses", "design": {"base": "Ge", "second": "Se", "second_percent": 40, "third": "Si", "third_percent": 12, "fourth": null, "fourth_percent": 0}, "nominal_atomic_percent": {"Ge": 48.0, "Se": 40.0, "Si": 12.0}, "method": "One cell of this glass, which learned potentials quenched from the melt and DFT then relaxed. One cell's values scatter about the glass's. The melts were cooled under a load, which was chosen to bring six trial glasses near their measured densities. So fast a quench leaves more disorder than a real glass has, and the composition may really crystallise or unmix. VASP then calculated the cells in r²SCAN+rVV10 at one k-point, without spin. A learned potential proposes how the ions follow a strain or a field, and directions in which it slides are pinned. That can leave one cell's modulus a fifth too high. The moduli are Voigt's averages, an upper bound. Neighbours are counted within 0.4 Å of the sum of their covalent radii but not across four-membered rings, and their means are over the atoms. The mean bond length averages each kind of bond's median. The formation energy is from the elements' crystals and molecules, with no correction. The electrons' responses are plain r²SCAN's. The spectrum is of independent electrons on a finer mesh, with the empty bands raised by HSE06's shift. Tauc's line is fitted where α is 100,000 to 400,000 per cm. The index is at 1550 nm, from that spectrum alone. The index leaves out the defects' absorption, below the Tauc gap or under 0.25 eV in r²SCAN. A nearly gapless cell's index can be a fifth from the others'.", "check_against_measurements": {"summary": "Against measurements on chalcogenide films and glasses, this method's mean error, and its root-mean-square error in a change, were: density 3% low and 4% (32 cases, and 1 with no value); Young's modulus 14% low and 20% (32 cases); index 7% high and 11% (18 cases); dielectric constant κ 4% high and 24% (8 cases, and 2 with no value); Tauc gap 22% low and 29% (27 cases). Over amorphous materials of all sorts, they were 1% high and 2% for 50 bond lengths, and 1% high and 13% for 53 coordination numbers. Between like materials the Tauc gap did no better than predicting no change. There were too few cases to judge dielectric constant κ. No formation energy or thermal conductivity was compared.", "properties": {"density": {"bar": "met", "least_change_taken_as_resolved": "10%"}, "Young's modulus": {"bar": "missed, with an error in a change of 20%, against a bar of 13% and 44% for predicting no change", "least_change_taken_as_resolved": "22%"}, "refractive index": {"bar": "missed, with an error in a change of 11%, against a bar of 3.5% and 22% for predicting no change", "least_change_taken_as_resolved": "13%"}, "mean bond length": {"bar": "missed, with an error in a change of 2.7% among films, against a bar of 2% and 22% for predicting no change", "least_change_taken_as_resolved": "4%"}, "mean coordination number": {"bar": "missed, with an error in a change of 13% (15% among films), against a bar of 10% and 69% for predicting no change", "least_change_taken_as_resolved": "17%"}}, "failed": {"Tauc gap, between like materials": "an error in a change of 29%, against a bar of 9% and 24% for predicting no change"}}, "atoms_in_the_cell": {"Ge": 48, "Se": 40, "Si": 12}, "density_g_per_cm3": 4.567, "youngs_modulus_gpa": 47.982, "mean_coordination": 3.22, "mean_bond_length_angstrom": 2.435, "formation_energy_ev_per_atom": -0.076, "static_dielectric_constant": 18.879, "refractive_index": 3.949, "tauc_gap_ev": 0.68, "bulk_modulus_gpa": 30.543, "shear_modulus_gpa": 19.376, "electronic_dielectric_constant": 12.547, "hse06_gap_between_levels_at_gamma_ev": 0.586, "failures": [], "structure_from_the_learned_potential": {"cubic_cell_side_angstrom": 13.744, "positions_angstrom": {"Ge": [[0.553, 11.372, 10.284], [2.143, 9.649, 0.147], [5.209, 6.068, 8.271], [6.284, 1.479, 5.076], [12.533, 1.674, 3.044], [11.334, 7.388, 4.586], [4.806, 4.363, 0.785], [7.218, 10.79, 4.397], [9.392, 0.801, 12.007], [7.718, 8.563, 5.642], [5.078, 8.577, 8.876], [2.64, 12.332, 11.426], [8.941, 4.285, 13.475], [12.534, 6.434, 1.04], [0.194, 10.441, 12.608], [2.182, 13.064, 1.714], [7.366, 11.268, 13.003], [1.296, 1.092, 3.229], [2.896, 9.114, 7.768], [11.343, 13.126, 11.294], [10.689, 1.433, 4.925], [1.77, 10.696, 2.305], [2.363, 3.698, 0.391], [13.227, 10.153, 3.114], [2.359, 8.419, 5.468], [3.92, 10.719, 12.666], [13.657, 8.407, 4.84], [3.804, 0.648, 10.841], [6.96, 13.658, 9.304], [6.127, 2.849, 7.52], [5.626, 5.484, 4.459], [12.833, 12.586, 13.284], [3.383, 6.222, 5.324], [1.587, 5.103, 4.103], [7.848, 6.563, 3.605], [11.362, 8.502, 2.323], [7.343, 12.098, 7.464], [12.043, 0.899, 0.723], [1.401, 13.475, 13.187], [6.869, 2.569, 1.819], [2.562, 3.194, 2.852], [1.006, 5.724, 13.586], [3.714, 11.832, 5.526], [5.602, 9.922, 2.77], [5.021, 3.203, 3.546], [5.393, 11.362, 0.779], [6.033, 12.722, 5.429], [7.237, 13.433, 11.737]], "Se": [[3.108, 11.467, 7.846], [0.004, 4.666, 5.824], [7.208, 9.22, 11.772], [4.588, 13.309, 1.978], [8.297, 1.863, 8.628], [12.354, 12.391, 3.75], [9.667, 10.673, 13.479], [12.762, 2.532, 12.797], [7.284, 8.254, 1.733], [10.499, 11.139, 10.14], [12.469, 8.563, 12.581], [9.591, 12.386, 6.647], [4.761, 0.584, 8.644], [6.804, 5.436, 12.89], [10.208, 3.782, 5.667], [12.981, 11.242, 7.19], [7.162, 9.641, 8.009], [5.341, 4.195, 9.858], [8.317, 6.394, 9.649], [3.934, 7.031, 11.74], [4.163, 6.622, 1.67], [0.734, 7.061, 2.862], [8.903, 11.564, 2.933], [8.509, 4.497, 2.177], [5.558, 1.267, 12.396], [12.767, 1.23, 6.395], [0.528, 5.508, 11.218], [6.844, 5.267, 6.616], [9.663, 1.056, 0.599], [10.076, 8.526, 6.264], [2.17, 2.382, 10.641], [1.902, 13.668, 5.407], [12.202, 4.188, 2.472], [1.352, 8.987, 9.86], [10.926, 3.811, 10.052], [8.054, 1.159, 3.555], [11.713, 7.292, 9.268], [10.276, 6.35, 12.847], [3.063, 5.388, 7.547], [12.008, 0.454, 9.264]], "Si": [[10.375, 5.957, 10.574], [3.366, 9.99, 3.949], [8.963, 2.892, 10.779], [2.773, 7.344, 13.72], [13.379, 12.941, 5.712], [11.194, 12.287, 8.312], [4.988, 9.024, 11.32], [13.414, 7.543, 10.766], [11.81, 4.951, 4.626], [1.284, 2.049, 12.755], [9.252, 9.658, 1.758], [7.343, 4.682, 10.823]]}}, "structure_relaxed_by_dft": {"cubic_cell_side_angstrom": 13.642, "positions_angstrom": {"Ge": [[0.439, 11.365, 10.209], [2.122, 9.52, 0.148], [5.181, 5.956, 8.215], [6.391, 1.538, 5.207], [12.429, 1.662, 3.113], [10.974, 7.316, 4.321], [4.991, 4.321, 0.756], [7.076, 10.804, 4.379], [9.26, 0.82, 11.973], [7.594, 8.575, 5.587], [5.009, 8.443, 8.823], [2.572, 12.224, 11.289], [8.846, 4.211, 13.366], [12.543, 6.296, 0.929], [0.16, 10.325, 12.514], [2.175, 12.957, 1.722], [7.287, 11.204, 12.948], [1.308, 1.102, 3.215], [2.827, 8.955, 7.723], [11.167, 13.018, 11.254], [10.654, 1.413, 5.053], [1.709, 10.607, 2.294], [2.559, 3.627, 0.274], [13.055, 10.138, 3.102], [2.231, 8.293, 5.425], [3.873, 10.631, 12.528], [13.416, 8.267, 4.726], [3.714, 0.644, 10.724], [6.857, 13.525, 9.273], [5.984, 2.802, 7.423], [5.703, 5.422, 4.436], [12.69, 12.46, 13.211], [3.42, 6.191, 5.223], [1.622, 5.083, 3.971], [7.93, 6.547, 3.594], [11.295, 8.533, 2.092], [7.223, 11.961, 7.43], [11.938, 0.847, 0.805], [1.369, 13.348, 13.099], [6.829, 2.558, 1.822], [2.656, 3.153, 2.774], [1.068, 5.546, 13.394], [3.662, 11.739, 5.46], [5.509, 9.838, 2.78], [5.087, 3.093, 3.613], [5.308, 11.235, 0.784], [5.933, 12.721, 5.4], [7.094, 13.365, 11.705]], "Se": [[3.218, 11.289, 7.789], [0.019, 4.84, 5.741], [7.186, 9.149, 11.712], [4.588, 13.239, 1.924], [8.171, 1.85, 8.612], [12.258, 12.331, 3.853], [9.588, 10.695, 13.427], [12.662, 2.481, 12.762], [7.239, 8.247, 1.767], [10.398, 11.025, 10.058], [12.405, 8.377, 12.426], [9.483, 12.322, 6.604], [4.665, 0.519, 8.549], [6.763, 5.535, 12.851], [10.135, 3.774, 5.685], [12.947, 11.162, 7.188], [7.12, 9.493, 7.987], [5.218, 4.218, 9.9], [8.24, 6.387, 9.564], [3.886, 6.968, 11.612], [4.215, 6.561, 1.628], [0.795, 7.059, 2.74], [8.718, 11.673, 2.918], [8.532, 4.477, 2.187], [5.409, 1.355, 12.292], [12.874, 1.333, 6.433], [0.657, 5.387, 10.966], [6.89, 5.195, 6.616], [9.565, 1.111, 0.675], [9.973, 8.604, 6.093], [2.002, 2.285, 10.475], [1.962, 13.61, 5.429], [12.169, 4.07, 2.45], [1.324, 8.961, 9.782], [10.799, 3.721, 9.932], [8.107, 1.19, 3.614], [11.661, 7.165, 9.09], [10.22, 6.23, 12.709], [3.067, 5.264, 7.416], [11.893, 0.467, 9.251]], "Si": [[10.305, 5.874, 10.446], [3.291, 9.863, 3.946], [8.822, 2.893, 10.74], [2.767, 7.217, 13.606], [13.355, 12.908, 5.762], [11.1, 12.206, 8.253], [4.976, 8.933, 11.232], [13.363, 7.391, 10.587], [11.689, 4.93, 4.553], [1.283, 2.016, 12.652], [9.189, 9.734, 1.852], [7.233, 4.712, 10.776]]}}, "run_times": ["melt and quench on a learned NEP in LAMMPS, and an anneal on PET-MAD-S 1.6, 6 runs (100 atoms): 1,305 to 1,998 s each on 4 vCPUs (AMD EPYC).", "r²SCAN+rVV10 relaxation in VASP, 6 runs (100 atoms): 368 to 633 s each on 16 vCPUs (Intel Xeon).", "r²SCAN response to a field in VASP, 4 runs (100 atoms): 1,349 to 2,569 s each on 16 vCPUs (AMD EPYC, Intel Xeon).", "r²SCAN+rVV10 force constants in VASP, 4 runs (100 atoms): 333 to 615 s each on 16 vCPUs (AMD EPYC, Intel Xeon).", "r²SCAN+rVV10 elastic constants in VASP, 6 runs (100 atoms): 548 to 1,090 s each on 16 vCPUs (AMD EPYC, Intel Xeon).", "HSE06 levels in VASP, 4 runs (100 atoms): 112 to 177 s each on 16 vCPUs (AMD EPYC, Intel Xeon).", "r²SCAN optical spectrum in VASP, 4 runs (100 atoms): 319 to 616 s each on 16 vCPUs (AMD EPYC, Intel Xeon)."]}